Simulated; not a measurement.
{"formula": "Cs2PbCl3F", "space_group": "Immm", "property": "band gap", "method": {"name": "HSE06, without phonons or spin–orbit coupling, but for the values that name the coupling", "program": "dft", "known_error": "In our tests on 56 compounds of Tl, Pb or Bi, HSE06 without spin–orbit coupling missed the measured gap by 0.5 eV on average, and was usually too wide."}, "notes": ["The change that spin–orbit coupling makes to the gap is from HSE06 made self-consistent with it.", "If this is a halide perovskite, its gap with the coupling is far too narrow: in our tests by 0.5 eV with germanium, and in static cubic cells by 1.1 to 2.1 with tin and 1.5 with lead.", "Coordinates of k are in the reciprocal axes of the conventional cell."], "values": {"band_gap_eV": 3.72, "gap_type": "direct", "valence_top_at": "zone-boundary point k = (0.5, 0.5, 0)", "conduction_bottom_at": "zone-boundary point k = (0.5, 0.5, 0)", "least_direct_gap_eV": 3.72, "band_gap_with_spin_orbit_eV": 2.88, "least_direct_gap_with_spin_orbit_eV": 2.88}, "structure": {"cell": {"a": 4.747, "b": 5.629, "c": 17.762}, "sites": [["Cs", "4i", 0, 0, 0.3554], ["Pb", "2a", 0, 0, 0], ["Cl", "2d", 0.5, 0, 0.5], ["Cl", "4i", 0, 0, 0.1638], ["F", "2b", 0, 0.5, 0.5]], "relaxed_in": "r²SCAN+rVV10", "starting_structure": "a calculated one from the Alexandria database"}, "ground_state": {"method": "r²SCAN+rVV10", "program": "dft", "energy_above_hull_meV_per_atom": 59, "band_gap_eV": 3.2, "band_gap_with_spin_orbit_eV": 2.35, "magnetic_order": "none"}, "run_times": {"this_property": ["HSE06 single point with band energies, 2 runs (7 atoms): 10 s (32 k-points, bands at 2 k-points) and 12 s (15 k-points, bands at 1 k-point) on 16 vCPUs (Intel Xeon).", "HSE06+SOC single point with band energies (7 atoms, 15 k-points, bands at 1 k-point): 35 s on 16 vCPUs (Intel Xeon).", "Together these used 15 vCPU-minutes."]}}